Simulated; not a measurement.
{"formula": "CrOF3", "space_group": "P4_1", "property": "refractive index and optical absorption", "method": {"name": "r²SCAN+U by independent particles, moved to HSE06's gap, without excitons, local fields, phonons or spin–orbit coupling", "program": "dft", "known_error": "We have no test on magnets, and in our tests on 54 other crystals with direct gaps over 1.2 eV, it missed the refractive index measured below the gap by 3% on average."}, "notes": ["In a magnet one shift for all transitions is crude, and those within an ion's own shell, which colour many such crystals, are missing.", "The onsets share the error of HSE06's gap. In our tests on 44 magnetic insulators of 3d metals, HSE06 missed the measured gap, mostly an edge of absorption, by 0.7 eV on average, and was usually too wide.", "Coordinates of k are in the reciprocal axes of the conventional cell.", "The remaining notes are on the crystal's structure and ground state.", "In our tests on five chlorides and bromides, the gap in r²SCAN with a U was up to 1.5 eV too narrow. We have tested no fluoride, whose gap may be several eV too narrow.", "r²SCAN+U can choose the wrong magnetic order, or give one to a crystal that really has none."], "structure": {"cell": {"a": 5.152, "c": 8.871}, "sites": [["Cr", "4a", 0.0713, 0.3883, 0], ["O", "4a", 0.1827, 0.5792, 0.4143], ["F", "4a", 0.0651, 0.8183, 0.6621], ["F", "4a", 0.0771, 0.6489, 0.1241], ["F", "4a", 0.2944, 0.5554, 0.8768]], "relaxed_in": "r²SCAN+U (U = 1 eV on Cr)", "starting_structure": "a calculated one from the Materials Project"}, "values": {"refractive_index_at_long_wavelengths": 1.83, "electronic_permittivity": 3.33, "refractive_index_at_589_nm": 1.87, "refractive_index_at_589_nm_by_polarisation": {"across c": 1.88, "along c": 1.86}, "birefringence_at_long_wavelengths": 0.02, "birefringence_at_589_nm": 0.02, "abbe_number": 26, "onset_of_direct_absorption_at_1_per_μm_eV": 4.05, "onset_above_band_gap_eV": 0.11, "onset_of_direct_absorption_at_10_per_μm_eV": 4.14, "direct_absorption_at_589_nm_per_μm": 0, "efficiency_of_an_ideal_solar_cell_0.5_μm_thick_by_direct_absorption_percent": 0.0}, "ground_state": {"method": "r²SCAN+U", "program": "dft", "energy_above_hull_meV_per_atom": 165, "magnetic_order": "ferromagnetic"}, "notes_on_the_results": {"notes": ["Every transition is moved up by 1.89 eV, which makes the least direct gap 4.02 eV, as in HSE06. The band gap in HSE06 is 3.94 eV, and without phonons nothing is absorbed between the two.", "The transition across r²SCAN+U's least direct gap, at a point near k = (0.38, 0.05, 0), is forbidden or nearly so: its Kane energy 2|p|²/m is under 0.01 eV. No transition at that point up to 3.0 eV higher has a mean Kane energy of 1 eV.", "The polarisations' onsets lie close together: their spread, from where one reaches 1 per μm to where all do, is 0.02 eV.", "Up to 11 eV, the mean ε₂, smoothed, has peaks of 1.1 at 4.2 eV, 3.1 at 5.9 eV, 4.0 at 7.0 eV and 4.8 at 9.4 eV."]}, "run_times": {"this_property": ["HSE06 single point with band energies (20 atoms, 32 k-points, bands at 1 k-point, spin-polarised): 2.5 min on 16 vCPUs (Intel Xeon).", "r²SCAN+U single point with independent-particle optics, 2 runs (20 atoms, 192 k-points, spin-polarised): 34 s (1 k-point for the optics, 48 empty bands) and 7.0 min (74 empty bands) on 16 vCPUs (AMD EPYC).", "Together these used 2.7 vCPU-hours."]}}